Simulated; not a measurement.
{"formula": "Zn8Se7S", "space_group": "F-43m", "property": "effective masses", "method": {"name": "r²SCAN without spin–orbit coupling or phonons, as the bare bands' conductivity masses, averaged over each edge's carriers at 300 K", "program": "The DFT code and BoltzTraP2 26.3.1", "known_error": "In our tests against HSE06 with spin–orbit coupling, r²SCAN's mean masses were 8% off for the electrons of 12 semiconductors and 13% off for the holes of nine, which were mostly too light."}, "notes": ["The distance to the next band is the least at one k-point, among the states within 0.1 eV of the edge.", "Spin–orbit coupling splits a degenerate valence top, and in our tests on nine cubic crystals made the holes' density-of-states mass 1.8 times lighter.", "The calculated cell is nearly 8 copies of a smaller one. That folds the bands, so the next band can be the same one, brought from another wavevector.", "The remaining notes are on the crystal's structure and ground state.", "The gap in r²SCAN is typically 20 to 30% too narrow, by our tests."], "structure": {"cell": {"a": 11.264}, "sites": [["Zn", "16e", 0.1252, 0.1252, 0.1252], ["Zn", "16e", 0.6216, 0.6216, 0.6216], ["Se", "4a", 0, 0, 0], ["Se", "24g", 0.5006, 0.25, 0.25], ["S", "4b", 0.5, 0.5, 0.5]], "relaxed_in": "r²SCAN", "starting_structure": "an ordered model of a disordered alloy, made by putting other elements into a structure from the Materials Project or the Crystallography Open Database and relaxing it with the learned potential PET-OMat"}, "values": {"electron_mass_mₑ": 0.14, "electron_density_of_states_mass_mₑ": 0.14, "effective_density_of_conduction_states_at_300_K_per_cm3": 1.3e+18, "distance_to_the_next_conduction_band_eV": 1.05, "hole_mass_mₑ": 0.67, "hole_density_of_states_mass_mₑ": 2.0, "effective_density_of_valence_states_at_300_K_per_cm3": 7e+19, "distance_to_the_next_valence_band_eV": 0.0}, "ground_state": {"method": "r²SCAN", "program": "dft", "energy_above_hull_meV_per_atom": 5, "magnetic_order": "none"}, "notes_on_the_results": {"notes": ["Three bands meet at the valence top."]}, "run_times": {"this_property": ["r²SCAN single point with band energies (16 atoms, 3×3×3 k-mesh, bands at 16 k-points): 17 s on 4 vCPUs (AMD EPYC).", "r²SCAN single point with band energies, 5 runs (16 atoms, 3×3×3 k-mesh): from 11 s (bands at 69 k-points) to 44 s (bands at 320 k-points) on 16 vCPUs, summing to 2.3 min.", "BoltzTraP2, band interpolation and Boltzmann transport (16 atoms, 4 bands, 314 irreducible k-points): 9 s on 4 vCPUs (AMD EPYC).", "Together these used 38 vCPU-minutes."]}}